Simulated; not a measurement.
{"formula": "KDySiS4", "space_group": "P2_1", "property": "band gap", "method": {"name": "HSE06, without phonons or spin–orbit coupling", "program": "our DFT code", "known_error": "In our tests on six semiconductors with 4f electrons in the core, HSE06's gap was narrower than the measured one, mostly an edge of absorption, by 0.35 eV on average and by up to 0.6."}, "notes": ["HSE06's band edges were sought on its k-mesh, at points where the ground state's bands lie at or near their edges, and where its own levels pointed to a narrower gap. So a place that symmetry doesn't fix is usually taken from those bands, and is only rough.", "Real 4f levels can lie within the gap, and absorb light below it.", "Coordinates of k are in the reciprocal axes of the conventional cell.", "The remaining notes are on the crystal's structure and ground state.", "Dy is calculated as trivalent, with its 4f electrons held in the core, so their moment and levels are left out. Its PAW file is pslibrary's, regenerated with an added f projector that was set by agreement with VASP."], "values": {"band_gap_eV": 3.88, "gap_type": "indirect", "valence_top_at": "near k = (0.43, 0, −0.5)", "conduction_bottom_at": "near k = (0.44, 0, −0.14)", "least_direct_gap_eV": 3.92, "least_direct_gap_at": "zone-boundary point k = (0.5, 0, −0.5)"}, "structure": {"cell": {"a": 6.395, "b": 6.61, "c": 8.591, "beta": 107.43}, "sites": [["K", "2a", 0.2316, 0, 0.4351], ["Dy", "2a", 0.2708, 0.0213, 0.9501], ["Si", "2a", 0.2781, 0.4843, 0.1747], ["S", "2a", 0.079, 0.4297, 0.9322], ["S", "2a", 0.0808, 0.4852, 0.3305], ["S", "2a", 0.4755, 0.7492, 0.2013], ["S", "2a", 0.4807, 0.7524, 0.7789]], "relaxed_in": "r²SCAN", "starting_structure": "a guess, made by putting other elements into another crystal's structure, and relaxing or resizing it with learned potentials"}, "ground_state": {"method": "r²SCAN", "program": "our DFT code", "energy_above_hull_meV_per_atom": 0, "band_gap_eV": 3.25, "magnetic_order_without_4f_moments": "none"}, "notes_on_the_results": {"notes": ["At their nearest, the two edges' k-points lie 0.26 Å⁻¹ apart."]}, "run_times": {"this_property": ["Our DFT code, HSE06 single point with band energies (14 atoms, 18 k-points, bands at 8 k-points): 3.1 min on 16 vCPUs (Intel Xeon)."]}}